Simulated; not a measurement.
{"formula": "C8H10N4NiO6", "space_group": "P2_1/c", "property": "magnetic ground state among collinear orders", "method": {"name": "r²SCAN+rVV10", "program": "dft", "known_error": "On insulators without a U in our tests, it told rightly whether a magnet has a net moment or is an antiferromagnet in 124 of 135, missed measured ordered moments by 0.4 μB on average, and gave an order to 9 of 22 that really have none. Its competing phases and elements may have used any of our builds. Put on one zero, their energies agreed within 0.13 meV per atom in nine of ten, but about one magnetic run in fifty ended in another state."}, "notes": ["The moments are spins alone, and a site's is that within a sphere whose radius is about 0.4 of its atom's shortest bond.", "A label such as O1 counts that element's sites, in the structure's order.", "Without a U, the gap in r²SCAN+rVV10 of a compound with moments on an open d shell can be several times too narrow."], "caution": "Some of these results are doubtful; see the notes after them.", "structure": {"cell": {"a": 5.031, "b": 11.209, "c": 9.095, "beta": 99.14}, "sites": [["Ni", "2a", 0, 0, 0], ["C", "4e", 0.014, 0.2423, 0.9101], ["C", "4e", 0.0689, 0.6383, 0.086], ["C", "4e", 0.2147, 0.1822, 0.833], ["C", "4e", 0.2485, 0.638, 0.9861], ["O", "4e", 0.2482, 0.071, 0.8616], ["O", "4e", 0.2885, 0.0256, 0.1863], ["O", "4e", 0.3411, 0.2402, 0.7495], ["N", "4e", 0.1094, 0.675, 0.4992], ["N", "4e", 0.2667, 0.7508, 0.9378], ["H", "4e", 0.0091, 0.5637, 0.1477], ["H", "4e", 0.3107, 0.1105, 0.214], ["H", "4e", 0.3595, 0.568, 0.9417], ["H", "4e", 0.3812, 0.7238, 0.3605], ["H", "4e", 0.4658, 0.5079, 0.6741]], "relaxed_in": "r²SCAN+rVV10", "starting_structure": "a measured one from the Crystallography Open Database"}, "values": {"magnetic_order": "ferromagnetic", "kind_of_order_is_decided_in_this_method": false, "net_moment_μB_per_formula_unit": 2.0, "magnetisation_T": 0.092, "site_moments_μB": {"Ni": 1.67, "O1": 0.04, "N1": 0.03}, "list_of_orders": [{"order": "spins opposed in all of the Ni–Ni pairs at 5.03 Å and all at 7.22 Å", "energy_meV_per_magnetic_atom": -0.5}, {"order": "spins opposed in all of the Ni–Ni pairs at 5.03 Å and half at 7.22 Å", "energy_meV_per_magnetic_atom": -0.4}, {"order": "spins opposed in all of the Ni–Ni pairs at 5.03 Å and none at 7.22 Å", "energy_meV_per_magnetic_atom": -0.3}, {"order": "spins opposed in none of the Ni–Ni pairs at 5.03 Å and all at 7.22 Å", "energy_meV_per_magnetic_atom": -0.2}, {"order": "parallel spins", "energy_meV_per_magnetic_atom": 0}]}, "ground_state": {"method": "r²SCAN+rVV10", "program": "dft", "energy_above_hull_meV_per_atom": 164}, "notes_on_the_results": {"notes": ["By their coarse meshes of k-points, the list's energies can be several meV off.", "The lowest orders that were compared lie within 1 meV per magnetic atom of each other, so in this method the crystal would order only below about 10 K, if at all, unless other pairs of spins couple more strongly.", "The magnetic order is undecided, since the lowest states are too close to rank with confidence. One of them has opposed spins and no net moment, and the values are for another.", "No state is clearly lower than this one, of those found from seven collinear starts. The list's distances and energies, per Ni, are from rougher runs with fewer k-points, on the structure relaxed from parallel spins. With the full k-points, and relaxed only where that promised a gain, the best other state lies 0.5 meV per Ni lower. That is so slight that parallel spins are shown by convention. The list leaves out further states, from −0.1 up."]}}